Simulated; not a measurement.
{"formula": "Sr6YFe(BO3)6", "space_group": "R-3", "property": "lattice thermal conductivity", "of": {"temperature_K": 300}, "method": {"name": "the phonons' Boltzmann equation with three-phonon, four-phonon and isotope scattering but none by spins, and wave-like tunnelling between branches, on forces from r²SCAN+U", "program": "The DFT code, phono3py 4.13 and FourPhonon 1.3, with our own scripts for the force constants", "known_error": "In our test of r²SCAN near 300 K on 44 crystals that are bonded in three dimensions, it lay typically 13% above single crystals' measured values and 50% above polycrystals', and one in ten was off by a factor of 2. None of those was a metal or a magnet, or held hydrogen."}, "notes": ["The crystal is taken as perfectly ordered, and any mixing of its elements on one kind of site, as in a solid solution, would usually lower the conductivity, and greatly if their masses differ widely.", "The conductivity is a mean over directions, for the perfect lattice as it is at 0 K, whether or not that survives to this temperature.", "The force constants were fitted to the forces in 48 randomly displaced supercells, with Born charges found by perturbation theory with PBEsol+U, on the crystal as relaxed in that, with a U of 3.5 eV on Fe.", "The forces are those of the ferromagnetic state that was calculated, at 0 K. Heat that the spins carry is left out, and so is their scattering of phonons. That scattering would lower the lattice's part, above all where the spins are disordered. In our test at 300 K, MnF₂, MnO and MnTe, and NiO and Fe₂O₃ with a U, came out at 0.7 to 1.4 times their measured conductivities, but Cr₂O₃ at 3.4 times.", "The strongest bonds set the cubic forces' share, which says little of a loosely held atom.", "The carriers' medians are weighted by the heat that each mode carries, and that of the free path needn't be the product of the other two. These medians follow whichever modes still carry the heat, so more scattering can raise them.", "Branches are counted from the lowest at each wavevector.", "The phonons' mesh has 135 wavevectors, and a listed mode's share of the heat is that of all its equivalent wavevectors together. The modes nearest Γ also stand for the longer waves that the mesh misses, so their shares, and those of the lowest frequencies, depend on the mesh.", "Tunnelling between branches is in the conductivity, and is left out of the shares of the heat and of the medians.", "The grains' walls are taken to scatter every phonon. The values by axis within one grain have the bulk crystal's tunnelling.", "An element's sites are numbered in the order in which the structure lists them.", "The heat capacity and the diffusivity too are the vibrations' alone.", "Wavevectors q are in the reciprocal axes of the conventional cell.", "The remaining notes are on the crystal's structure and ground state.", "In our tests on oxides, the gap in r²SCAN with a U missed measured ones by 0.5 eV on average, and was about as often too wide as too narrow.", "r²SCAN+U can choose the wrong magnetic order, or give one to a crystal that really has none."], "caution": "The crystal's structure or ground state is in some doubt; see the notes after the results.", "structure": {"cell": {"a": 12.202, "c": 9.182}, "sites": [["Sr", "18f", 0.043, 0.4714, 0.3062], ["Y", "3a", 0, 0, 0], ["Fe", "3b", 0, 0, 0.5], ["B", "18f", 0.0574, 0.1939, 0.2403], ["O", "18f", 0.0055, 0.263, 0.1904], ["O", "18f", 0.0341, 0.872, 0.1496], ["O", "18f", 0.0461, 0.1596, 0.386]], "relaxed_in": "r²SCAN+U (U = 2.5 eV on Fe)", "starting_structure": "a calculated one from the Materials Cloud three-dimensional crystals database, as copied in the data set Massive Atomic Diversity"}, "values": {"conductivity_W_per_m_K": 1.9, "conductivity_by_axis_W_per_m_K": {"a": 1.8, "b": 1.8, "c": 2.1}, "isotopically_pure_conductivity_W_per_m_K": 1.9, "conductivity_in_100_nm_grains_W_per_m_K": 1.6, "conductivity_by_axis_within_one_100_nm_grain_W_per_m_K": {"a": 1.6, "b": 1.6, "c": 1.8}, "frequency_below_which_heat_is_carried_in_100_nm_grains_cm-1": {"50%": 57, "90%": 179}, "percent_of_heat_by_the_lowest_three_branches_in_100_nm_grains": 76, "lattice_thermal_diffusivity_mm2_per_s": 0.84, "isochoric_heat_capacity_MJ_per_m3_K": 2.29, "heat_carriers": {"median_free_path_nm": 18, "median_speed_km_per_s": 3.0, "median_lifetime_ps": 5.0, "percent_of_heat_capacity_that_carries_half_the_heat": 0.54}, "frequency_below_which_heat_is_carried_cm-1": {"50%": 54, "90%": 148}, "percent_of_heat_by_frequency_cm-1": {"0 to 50": 46, "50 to 75": 33, "75 to 100": 4, "100 to 125": 3, "125 to 150": 4, "150 to 175": 2, "175 to 200": 1, "200 to 225": 2, "225 to 250": 1, "over 250": 5}, "percent_of_heat_by_branch": {"1": 32, "2": 31, "3": 18, "4": 1, "5": 1, "6": 0, "7 to 96": 17}, "modes_that_carry_the_most_heat": [{"branch": 1, "at": "q = (1/3, 0, 0)", "equivalent_wavevectors": 6, "frequency_cm-1": 31, "speed_km_per_s": 2.9, "lifetime_ps": 14, "percent_of_heat": 7.7}, {"branch": 3, "at": "q = (1/3, 0, 0)", "equivalent_wavevectors": 6, "frequency_cm-1": 57, "speed_km_per_s": 4.8, "lifetime_ps": 4.6, "percent_of_heat": 6.7}, {"branch": 2, "at": "q = (0, 1/3, 1/5)", "equivalent_wavevectors": 6, "frequency_cm-1": 43, "speed_km_per_s": 3.1, "lifetime_ps": 14, "percent_of_heat": 6.5}, {"branch": 2, "at": "q = (1/3, 0, 0)", "equivalent_wavevectors": 6, "frequency_cm-1": 36, "speed_km_per_s": 3.4, "lifetime_ps": 8.8, "percent_of_heat": 6.2}, {"branch": 1, "at": "q = (0, 1/3, 1/5)", "equivalent_wavevectors": 6, "frequency_cm-1": 39, "speed_km_per_s": 3.0, "lifetime_ps": 13, "percent_of_heat": 5.9}, {"branch": 2, "at": "q = (1/3, 0, 1/5)", "equivalent_wavevectors": 6, "frequency_cm-1": 43, "speed_km_per_s": 3.1, "lifetime_ps": 10, "percent_of_heat": 4.9}, {"branch": 3, "at": "q = (0, 0, 1/5)", "equivalent_wavevectors": 2, "frequency_cm-1": 48, "speed_km_per_s": 6.2, "lifetime_ps": 9.1, "percent_of_heat": 4.8}, {"branch": 1, "at": "q = (1/3, 0, 1/5)", "equivalent_wavevectors": 6, "frequency_cm-1": 41, "speed_km_per_s": 3.2, "lifetime_ps": 6.3, "percent_of_heat": 3.2}], "heat_capacity_weighted_anharmonic_linewidth_percent_of_frequency": 2.8, "cubic_forces_at_classical_thermal_displacements_percent_of_harmonic": 13, "four_phonon_percent_of_heat_carrying_phonons_scattering": 9, "tunnelling_percent_of_conductivity": 22}, "ground_state": {"method": "r²SCAN+U", "program": "dft", "energy_above_hull_meV_per_atom": 0, "magnetic_order": "ferromagnetic", "kind_of_order_is_decided_in_this_method": false}, "notes_on_the_results": {"notes": ["The conductivity would be 9% higher without four-phonon scattering, and unchanged in the relaxation-time approximation.", "Our own correction for the longest sound waves, which phono3py's mesh samples poorly, gives 17% of the conductivity.", "Tunnelling isn't calculated again for the mean values without four-phonon scattering, with one isotope of each element and in grains, but is held at 0.42 W/(m K).", "By the fitted force constants, the lowest optical mode at Γ is 93 cm⁻¹, moving the atoms mostly perpendicular to c, with 84% of its kinetic energy on Sr and 14% on O; and the lowest mode of the waves that double the cell, at q = (1/2, 0, 1/2), is 65 cm⁻¹, with 68% of its kinetic energy on Sr and 21% on O (11% on O3).", "A separate calculation of its harmonic spectrum, by frozen waves, found no imaginary mode at its own wavevectors.", "The remaining notes are on the crystal's structure and ground state.", "The magnetic order is undecided, since the lowest states are too close to rank with confidence. The spins lie 7.7 Å or more apart and hardly couple, so they would be paramagnetic at all but the lowest temperatures."]}, "run_times": {"this_property": ["Drawing of randomly displaced supercells: 2 s on 4 vCPUs (AMD EPYC).", "r²SCAN+U single point, 52 runs (spin-polarised): from 13 s (96 atoms, 2 k-points) to 2.0 min (160 atoms, 2×2×2 k-mesh) on 16 vCPUs (AMD EPYC), summing to 30 min.", "PBEsol+U single point (32 atoms, 3×3×3 k-mesh, spin-polarised): 13 s on 4 vCPUs (AMD EPYC).", "PBEsol+U single point (32 atoms, 100 k-points, spin-polarised): 11 s on 16 vCPUs (AMD EPYC).", "PBEsol+U relaxation (32 atoms, 3×3×3 k-mesh, spin-polarised, 7 steps): 14 s on 16 vCPUs (AMD EPYC).", "PBEsol+U single point with band energies, 5 runs (32 atoms, 100 k-points, spin-polarised): from 16 s (bands at 19 k-points) to 33 s (bands at 52 k-points) on 16 vCPUs (AMD EPYC), summing to 1.7 min.", "PBEsol+U DFPT permittivity and Born charges with their ground state (32 atoms, 54 k-points, 96-point k-mesh for the field's response in a reduced basis, spin-polarised): 6.2 min on 16 vCPUs (AMD EPYC).", "phono3py and FourPhonon, phonon Boltzmann transport with three-phonon scattering and randomly sampled four-phonon processes, after a fit of force constants to given forces (32 atoms, 135 three-phonon q-points): 6.8 min on 16 vCPUs (AMD EPYC).", "Together these used 12 vCPU-hours."]}}